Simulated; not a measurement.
{"formula": "C26H39Cl2N2O4Sc", "space_group": "C2", "property": "spin–orbit splittings at the band edges", "method": {"name": "r²SCAN with spin–orbit coupling", "program": "dft", "known_error": "In our tests on 11 semiconductors with no atom heavier than tellurium, r²SCAN's split-off energies were typically 5% under the measured ones (in Carrier and Wei, arXiv:cond-mat/0403409), while its gaps are usually too narrow, and its spin splittings have had only one test against measurement (Sakano et al., arXiv:1205.3005)."}, "notes": ["The bands, and so the gap, were made self-consistent with spin–orbit coupling, with no atom moved.", "Coordinates of k are in the reciprocal axes of the conventional cell.", "The remaining notes are on the crystal's structure and ground state.", "In a crystal of molecules, the gap in r²SCAN+rVV10 was typically 35 to 45% narrower than by G₀W₀ in our tests."], "structure": {"cell": {"a": 11, "b": 14.118, "c": 8.283, "beta": 94}, "sites": [["N", "4c", 0.0993, -0.0025, 0.7716], ["H", "2a", 0, 0.6213, 0], ["H", "4c", 0.0208, 0.1789, 0.3614], ["H", "4c", 0.0338, 0.5167, 0.1909], ["H", "4c", 0.0706, 0.2758, 0.2491], ["H", "4c", 0.0607, 0.6548, 0.3871], ["H", "4c", 0.0651, 0.3712, 0.6202], ["H", "4c", 0.0966, 0.7085, 0.7832], ["H", "4c", 0.0922, 0.3185, 0.9948], ["H", "4c", 0.1001, 0.9513, 0.4255], ["H", "4c", 0.1171, 0.4327, 0.3097], ["H", "4c", 0.1188, 0.0934, 0.5785], ["H", "4c", 0.1217, 0.5708, 0.5282], ["H", "4c", 0.1433, 0.2738, 0.5444], ["H", "4c", 0.1634, 0.4627, 0.1151], ["H", "4c", 0.2037, 0.6746, 0.4922], ["H", "4c", 0.2102, 0.232, 0.0222], ["H", "4c", 0.2313, 0.3854, 0.8177], ["H", "4c", 0.2211, 0.6209, 0.202], ["H", "4c", 0.2123, 0.7737, 0.2352], ["H", "4c", 0.2415, 0.4382, 0.5267], ["Sc", "2a", 0, 0.0585, 0], ["C", "2a", 0, 0.6979, 0], ["C", "2a", 0, 0.898, 0], ["C", "4c", 0.0101, 0.2366, 0.7185], ["C", "4c", 0.0511, 0.8458, 0.8789], ["C", "4c", 0.0531, 0.7469, 0.877], ["C", "4c", 0.1002, 0.9062, 0.758], ["C", "4c", 0.1059, 0.3027, 0.6525], ["C", "4c", 0.1258, 0.4908, 0.224], ["C", "4c", 0.1447, 0.6205, 0.4337], ["C", "4c", 0.1475, 0.2667, 0.9339], ["C", "4c", 0.1678, 0.0346, 0.6387], ["C", "4c", 0.1712, 0.9495, 0.524], ["C", "4c", 0.2055, 0.312, 0.7921], ["C", "4c", 0.2056, 0.5702, 0.2982], ["O", "4c", 0.0679, 0.1944, 0.8622], ["O", "4c", 0.1474, 0.8689, 0.6276], ["Cl", "4c", 0.1935, 0.0683, 0.1656]], "relaxed_in": "r²SCAN+rVV10", "starting_structure": "a measured one from the Crystallography Open Database"}, "values": {"r²SCAN_gap_without_the_coupling_eV": 3.26, "r²SCAN_gap_with_the_coupling_eV": 3.26, "valence_top_at": "Γ", "conduction_bottom_at": "near k = (0.58, 0, 0.25)", "valence_spin_splitting_meV": 0, "valence_spin_splitting_coefficient_α_eV_Å": "under 0.05", "conduction_spin_splitting_meV": 1}, "ground_state": {"method": "r²SCAN+rVV10", "program": "dft", "energy_above_hull_meV_per_atom": 182, "magnetic_order": "none"}, "notes_on_the_results": {"notes": ["Without the coupling, neither edge is a threefold level that lies clear of the other bands, so no split-off energy is given.", "Spins at the valence edge: the band's two branches lie within 1 meV of each other. Near Γ they have no splitting that is linear in k, or one with a coefficient under 0.05 eV Å. The fit gives about 0.005, which is too small to be resolved here.", "Spins at the conduction edge: the band's two branches lie within 1 meV of each other. The edge is a valley away from the k-points at which time reversal makes them meet, so it has no linear coefficient.", "The remaining notes are on the crystal's structure and ground state.", "Its volume ends 6% smaller than in the measured structure from which it began. The calculation leaves out thermal and zero-point expansion."]}, "run_times": {"this_property": ["r²SCAN single point, 2 runs (74 atoms): 21 s (24 k-points) and 42 s (75 k-points) on 16 vCPUs (Intel Xeon).", "r²SCAN single point with band energies, 2 runs (74 atoms, 24 k-points): 20 s (bands at 45 k-points) and 44 s (bands at 40 k-points) on 16 vCPUs.", "r²SCAN+SOC single point with band energies (74 atoms, 24 k-points, with a search for the band edges over many further k-points): 3.4 min on 16 vCPUs (Intel Xeon).", "Together these used 88 vCPU-minutes."]}}